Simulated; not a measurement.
{"formula": "Ba2CaCrO6", "space_group": "Fm-3m", "property": "orbital make-up of the electronic states", "method": {"name": "r²SCAN, with Löwdin's projections of the states", "program": "our DFT code", "known_error": "In our tests on 61 crystals, our DFT code and VASP agreed within 0.05 eV on a centre and 1 point on a share nine times in ten, but another choice of orbitals often changes a share by 10 to 60% of itself, and typically moves a centre by 0.1 eV, or by 0.3 for an early metal's d and 0.7 for a metal's p."}, "notes": ["Our DFT code projects the states on free atoms' orbitals, made orthogonal by Löwdin's method, and our own script averages over energy, so counts and shares are approximate.", "A shell's centre is the mean energy of the middle 80% of its filled states, over all its element's atoms, and its marks are the means around their 10% and 90% points. Its count includes its share of the bonds, so a formally empty shell has one too.", "What a shell has below the lowest energy that is counted, as in the 2s bands of N, O and F, is left out, so its count can be short.", "Energies are from the valence-band top, and states are counted down to −12 eV, or −17 for Ba 5p. A shell may have gaps between its marks, so its centre is a mean and needn't be a level. Weight in a distant band can pull a mark far out, and the centre too.", "The shares of the highest filled and the lowest empty state are means over any states that are degenerate with them. Those within 0.3 eV can differ, since a flatter band nearby can outweigh that state.", "The rest of the states lies in shells that aren't named, such as most elements' outer s, or in no orbital, as between the atoms. Most metals' empty p shells aren't projected on, so their neighbours' counts and shares take in part of that weight.", "The empty d shells of Ba and Ca are projected on for the shares, and not for the counts.", "The d shells of Ba and Ca are wide enough to take in part of the neighbours' states, so their weight in the filled states can be too high.", "These states are calculated without spin–orbit coupling, which would split Ba 5p."], "structure": {"cell": {"a": 8.208}, "sites": [["Ba", "8c", 0.25, 0.25, 0.25], ["Ca", "4a", 0, 0, 0], ["Cr", "4b", 0.5, 0.5, 0.5], ["O", "24e", 0.2768, 0, 0]], "relaxed_in": "r²SCAN", "starting_structure": "a calculated one from the Open Quantum Materials Database"}, "values": {"filled_shells": {"Ba 5p": {"electrons_per_atom": 5.9, "centre_eV": -10.74, "lower_mark_eV": -11.0, "upper_mark_eV": -10.0}, "Cr 3d": {"electrons_per_atom": 3.9, "centre_eV": -3.98, "lower_mark_eV": -4.4, "upper_mark_eV": -3.5}, "O 2p": {"electrons_per_atom": 5.0, "centre_eV": -1.95, "lower_mark_eV": -4.1, "upper_mark_eV": -0.4}}, "shares_within_0.3_eV_of_the_valence_band_top_percent": {"O 2p": 96, "Ba 5d": 2, "the rest": 1}, "shares_within_0.3_eV_of_the_conduction_band_bottom_percent": {"Cr 3d": 62, "O 2p": 24, "Ba 5d": 7, "Ca 3d": 4, "the rest": 4}, "shares_of_the_highest_filled_state_percent": {"O 2p": 99, "the rest": 1}, "shares_of_the_lowest_empty_state_percent": {"Cr 3d": 66, "O 2p": 16, "Ba 5d": 8, "Ca 3d": 5, "the rest": 4}}, "ground_state": {"method": "r²SCAN", "program": "our DFT code", "energy_above_hull_meV_per_atom": 98, "magnetic_order": "none"}, "notes_on_the_results": {"notes": ["The highest energy at which Ba 5p holds most of the states is −10.46 eV, and the next band begins 5.80 eV above that.", "The remaining notes are on the crystal's structure and ground state.", "At its size, the gap in r²SCAN is typically 20 to 40% too narrow, by our tests, and can be under half the real one."]}, "run_times": {"this_property": ["Our DFT code, r²SCAN single point with density of states, 2 runs (10 atoms, 6×6×6 k-mesh, 12×12×12 k-mesh for the density of states): 7 s each on 16 vCPUs (AMD EPYC).", "Of these, the runs added for the analysis of the shells (methods run: r²SCAN) used 1.9 vCPU-minutes.", "Of these, the runs added for the analysis of the band edges (methods run: r²SCAN) used 1.9 vCPU-minutes.", "A calculation may also rest on runs that weren't added for it."]}}